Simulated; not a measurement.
{"formula": "ZnNiScO4", "space_group": "C2/c", "property": "Bader charges", "method": {"name": "r²SCAN+U (U = 2.4 eV on Ni), with Bader's analysis of the density", "program": "our DFT code", "known_error": "In our tests on over 100 crystals, our DFT code's and VASP's mean charges of an element differed by 0.01 e in the median, and by about 0.3 e at most, in perchlorates, where our DFT code's match a calculation with all the electrons."}, "notes": ["Sites are numbered by element in the order of the structure's list, and are given only where an element's atoms differ by 0.05 e or more.", "A Bader charge is not an oxidation state: in a salt it's usually smaller, and in an alloy it also counts how the atoms share the space.", "Our own script averages the atoms' charges, and gives any maximum of the density on a bond between two like atoms of a non-metal or metalloid to those atoms.", "The remaining notes are on the crystal's structure and ground state.", "In our tests on oxides, the gap in r²SCAN with a U missed measured ones by 0.5 eV on average, and was about as often too wide as too narrow.", "r²SCAN+U can choose the wrong magnetic order, or give one to a crystal that really has none.", "With a U, an order of the d orbitals can distort a crystal far more than it really does."], "caution": "The crystal's structure or ground state is in some doubt; see the notes after the results.", "structure": {"cell": {"a": 8.385, "b": 8.226, "c": 6.03, "beta": 133.01}, "sites": [["Zn", "4e", 0, 0.3657, 0.25], ["Ni", "4a", 0, 0, 0], ["Sc", "4c", 0.25, 0.25, 0], ["O", "8f", 0.0088, 0.2316, 0.5258], ["O", "8f", 0.2268, 0.0018, 0.4919]], "relaxed_in": "r²SCAN+U (U = 2.4 eV on Ni)", "starting_structure": "a calculated one from the Alexandria database"}, "values": {"mean_charges_e": {"Zn": 1.35, "Ni": 1.43, "Sc": 2.08, "O": -1.22}, "charges_of_unlike_sites_e": {"O1": -1.24, "O2": -1.19}, "mean_basin_volumes_Å3": {"Zn": 10.8, "Ni": 7.8, "Sc": 8.0, "O": 12.3}}, "ground_state": {"method": "r²SCAN+U", "program": "our DFT code", "energy_above_hull_meV_per_atom": 55, "magnetic_order": "antiferromagnetic", "kind_of_order_is_decided_in_this_method": false}, "notes_on_the_results": {"notes": ["The remaining notes are on the crystal's structure and ground state.", "The crystal's relaxation began in space group Imma with 14 atoms in the primitive cell, and didn't keep that symmetry.", "The magnetic order is undecided, since the lowest states are too close to rank with confidence.", "The gap depends on the order: in r²SCAN+U and on the same k-points, another state, with a net moment of 1.0 μB per formula unit, has a gap that is 0.20 eV narrower."]}, "run_times": {"this_property": ["Our DFT code, r²SCAN+U single point with Bader charges (28 atoms, 288 k-points, spin-polarised): 4.8 min on 16 vCPUs (AMD EPYC)."]}}